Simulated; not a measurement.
{"formula": "Y5Sn3", "space_group": "P6_3/mcm", "property": "dilute substitutional solute", "of": {"solute": "Ca"}, "method": {"name": "r²SCAN supercell, relaxed in a fixed cell and corrected for its strain", "program": "dft", "known_error": "In pure non-magnetic metals, plain r²SCAN missed 22 measured heats of solution by 0.13 eV on average and up to 0.5, 32 changes of volume by 0.6 Å³ and up to 3.8, with transition metals' the worst, and 18 bindings with a vacancy by 0.07 eV and up to 0.2, and all three heats at saturation were 0.3 to 0.7 eV too high; no compound was checked; no magnet was checked in this functional."}, "notes": ["One atom of Ca took the place of one of Y or Sn in a ferromagnetic supercell of 48 atoms that repeats every 11.1 Å, and the atoms were relaxed in the fixed cell. Each of three unlike sites was calculated.", "An element's sites are numbered in the order in which the structure lists them.", "The values leave out spin–orbit coupling."], "caution": "The crystal's structure or ground state is in some doubt; see the notes after the results.", "values": {"replaces": "Y", "site": ["Y", "4d", "1/3", "2/3", 0], "heat_of_solution_from_its_element_eV": -0.5, "chemical_potential_of_the_replaced_atom_for_that_heat_from_its_element_eV": -0.72, "heat_of_solution_at_saturation_eV": 0.1, "change_of_volume_Å3_per_solute_atom": 2.5}, "structure": {"cell": {"a": 8.956, "c": 6.595}, "sites": [["Y", "4d", "1/3", "2/3", 0], ["Y", "6g", 0.24, 0, 0.25], ["Sn", "6g", 0.6059, 0, 0.25]], "relaxed_in": "r²SCAN", "starting_structure": "a measured one from the Crystallography Open Database"}, "ground_state": {"method": "r²SCAN", "program": "dft", "energy_above_hull_meV_per_atom": 0, "magnetic_order": "ferromagnetic", "kind_of_order_is_decided_in_this_method": false}, "notes_on_the_results": {"notes": ["Its heat of solution on Y1 is −0.50 eV, counted from fcc Ca (space group Fm-3m), so dissolving it gives off heat. That is for the growth of the host that favours the solute most, with a chemical potential, counted from the element at 0 K, of −0.72 eV for Y, in equilibrium with solid Y₄Sn₃ (structure by analogy). The heat would be −0.41 eV on Y2 and 1.61 eV on Sn, in the growth that favours each. So those differences needn't be site preferences. The Ca prefers the site of Y1 to that of Sn by 3.31 eV where the host is grown poorest in Y, and the site of Y1 to that of Sn by 1.38 eV where it is poorest in Sn. At saturation the heat on Y1 is 0.10 eV, with chemical potentials, counted from the elements at 0 K, of −0.60 eV for Ca and −0.72 eV for Y, in equilibrium with solid Y₄Sn₃ (structure by analogy) and solid Ca₂Sn from the Materials Project. That heat depends on how stable solid Y₄Sn₃ really is, for which only a predicted structure was used. The higher the heat at saturation, the less dissolves.", "With the Ca on Y1, relaxing moves the nearest atoms: 6 Sn by 0.02 Å outwards; 8 Y by 0.01 Å inwards. The Ca stays on the site, and as nearest neighbours has 6 Sn at 3.23 Å and 8 Y at 3.29 to 3.85 Å. By the cell's stress and the host's bulk modulus, each atom of Ca would swell the crystal by 2.5 Å³, or 9% of a mean atom's volume. The Ca itself has next to no moment. The cell has a net moment of 0.89 μB.", "On Y2 the Ca would change the volume by +3.8 Å³, has next to no moment, and has 5 Sn at 3.11 to 3.64 Å and 2 Y at 3.71 Å. On Sn it would change the volume by +14.6 Å³, has a moment of 0.21 μB, and has 9 Y at 3.24 to 3.76 Å and 2 Sn at 3.44 Å.", "No site between the atoms was calculated. Each cell was relaxed again after the Ca had been pushed 0.3 Å off its place, so that no symmetry could hold it. That gained no more than 0.02 eV. A lower form may still have been missed. Zero-point motion and the entropy of vibrations are left out.", "The remaining notes are on the crystal's structure and ground state.", "The magnetic order is undecided, since the lowest states are too close to rank with confidence. DFT often gives a metal weak moments that the real one lacks, so this one's may not be real."]}, "run_times": {"this_property": ["Choice of a supercell: 2 s on 16 vCPUs (AMD EPYC).", "r²SCAN single point, 2 runs (16 atoms, 324 k-points, spin-polarised): 3.0 to 7.2 min each on 4 vCPUs (Intel Xeon).", "r²SCAN single point, 7 runs: from 45 s (16 atoms, 324 k-points, spin-polarised) to 11 min (48 atoms, 108 k-points, spin-polarised) on 16 vCPUs (AMD EPYC), summing to 23 min.", "r²SCAN relaxation in a fixed cell, 10 runs (48 atoms, 3×3×3 k-mesh): from 1.8 min (5 steps) to 8.8 min (spin-polarised, 5 steps) on 16 vCPUs (AMD EPYC), summing to 51 min.", "Together these used 20 vCPU-hours.", "Its runs, timed or not, include those on the perfect crystal, but not any shared ones behind its elements' energies and its competing phases."]}}